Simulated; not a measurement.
{"formula": "PTeSe3", "space_group": "P2_1/c", "property": "spin–orbit splittings at the band edges", "method": {"name": "r²SCAN with spin–orbit coupling", "program": "dft", "known_error": "In our tests on 11 semiconductors with no atom heavier than tellurium, r²SCAN's split-off energies were typically 5% under the measured ones (in Carrier and Wei, arXiv:cond-mat/0403409), while its gaps are usually too narrow, and its spin splittings have had only one test against measurement (Sakano et al., arXiv:1205.3005)."}, "notes": ["The bands, and so the gap, were made self-consistent with spin–orbit coupling, with no atom moved.", "The crystal has an inversion, which with time reversal keeps every level twofold, so no band's spins are split.", "Coordinates of k are in the reciprocal axes of the conventional cell.", "The remaining notes are on the crystal's structure and ground state.", "Without spin–orbit coupling, a narrow gap in r²SCAN+rVV10 of a compound of Sb, Te, Hg or Tl can be too wide as well as too narrow."], "structure": {"cell": {"a": 6.456, "b": 10.351, "c": 10.313, "beta": 121.79}, "sites": [["P", "4e", 0.0492, 0.081, 0.4502], ["Te", "4e", 0.2083, 0.1362, 0.1725], ["Se", "4e", 0.0915, 0.5013, 0.2862], ["Se", "4e", 0.1682, 0.7507, 0.0547], ["Se", "4e", 0.429, 0.1235, 0.5968]], "relaxed_in": "r²SCAN+rVV10", "starting_structure": "a calculated one from the Alexandria database"}, "values": {"r²SCAN_gap_without_the_coupling_eV": 0.92, "r²SCAN_gap_with_the_coupling_eV": 0.94, "valence_top_at": "zone-boundary point k = (0.5, 0, 0)", "conduction_bottom_at": "near k = (0.04, 0.02, −0.02)", "valence_spin_splitting_meV": 0, "valence_spin_splitting_coefficient_α_eV_Å": 0, "conduction_spin_splitting_meV": 0, "conduction_spin_splitting_coefficient_α_eV_Å": 0}, "ground_state": {"method": "r²SCAN+rVV10", "program": "dft", "energy_above_hull_meV_per_atom": 65, "magnetic_order": "none"}, "notes_on_the_results": {"notes": ["Without the coupling, neither edge is a threefold level that lies clear of the other bands, so no split-off energy is given."]}, "run_times": {"this_property": ["r²SCAN single point (20 atoms, 20 k-points): 22 s on 4 vCPUs (AMD EPYC).", "r²SCAN single point (20 atoms, 72 k-points): 17 s on 16 vCPUs (AMD EPYC).", "r²SCAN single point with band energies, 2 runs (20 atoms, 45 k-points): 11 s (bands at 10 k-points) and 25 s (bands at 67 k-points) on 16 vCPUs (AMD EPYC).", "r²SCAN+SOC single point with band energies (20 atoms, 24 k-points, with a search for the band edges over many further k-points): 35 s on 16 vCPUs (AMD EPYC).", "Together these used 25 vCPU-minutes."]}}